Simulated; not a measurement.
{"formula": "KLiZn2Cl6", "space_group": "C2/c", "property": "Bader charges", "method": {"name": "r²SCAN+rVV10, with Bader's analysis of the density", "program": "our DFT code", "known_error": "In our tests on over 100 crystals, our DFT code's and VASP's mean charges of an element differed by 0.01 e in the median, and by about 0.3 e at most, in perchlorates, where our DFT code's match a calculation with all the electrons."}, "notes": ["Sites are numbered by element in the order of the structure's list, and are given only where an element's atoms differ by 0.05 e or more.", "A Bader charge is not an oxidation state: in a salt it's usually smaller, and in an alloy it also counts how the atoms share the space.", "Our own script averages the atoms' charges, and gives any maximum of the density on a bond between two like atoms of a non-metal or metalloid to those atoms.", "The remaining notes are on the crystal's structure and ground state.", "The gap of a halide in r²SCAN+rVV10 is typically 25 to 35% too narrow, by our tests."], "caution": "The crystal's structure or ground state is in some doubt; see the notes after the results.", "values": {"mean_charges_e": {"K": 0.86, "Li": 0.9, "Zn": 1.2, "Cl": -0.69}, "charges_of_unlike_sites_e": {"Cl1": -0.72, "Cl2": -0.72, "Cl3": -0.63}, "mean_basin_volumes_Å3": {"K": 20.3, "Li": 3.7, "Zn": 12.8, "Cl": 33.9}}, "structure": {"cell": {"a": 13.153, "b": 11.701, "c": 7.25, "beta": 112.19}, "sites": [["K", "4e", 0, 0.1555, 0.25], ["Li", "4e", 0, 0.8099, 0.25], ["Zn", "8f", 0.1947, 0.4311, 0.1926], ["Cl", "8f", 0.1287, 0.2659, 0.0386], ["Cl", "8f", 0.1209, 0.0611, 0.6697], ["Cl", "8f", 0.1341, 0.4262, 0.4582]], "relaxed_in": "r²SCAN+rVV10", "starting_structure": "a calculated one from the Alexandria database"}, "ground_state": {"method": "r²SCAN+rVV10", "program": "our DFT code", "energy_above_hull_meV_per_atom": 45, "magnetic_order": "none"}, "notes_on_the_results": {"notes": ["The basins leave out 2% of the cell, where the density is under 0.001 electrons per bohr³.", "The remaining notes are on the crystal's structure and ground state.", "The crystal's relaxation moved far from the starting structure."]}, "run_times": {"this_property": ["Our DFT code, r²SCAN+rVV10 single point with Bader charges (20 atoms, 75 k-points): 24 s on 16 vCPUs (Intel Xeon)."]}}